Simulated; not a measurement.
{"formula": "BaV2(P2O7)2", "space_group": "P-1", "property": "electronic permittivity and Born charges", "method": {"name": "HSE06 perturbation theory, with the ions held, on the structure from r²SCAN+U (U = 1 eV on V), in its magnetic order", "program": "dft", "known_error": "In our tests of HSE06 on 15 magnetic insulators, beside four in which it gave no value or didn't finish, the electronic permittivity was typically 6% from the measured one, and no crystal's mean error was much over 10%, except in two compounds of Eu, whose values were 20 and 51% too high."}, "notes": ["The indices and the reflectance, at normal incidence, hold well below the gap and above the vibrations, and the polarisability is by Clausius and Mossotti's relation. A single permittivity is a mean over directions, and the single index and the reflectance follow from the mean electronic permittivity. The principal indices are listed lowest first, and the birefringence is their spread.", "Tensors have x along a and y in the plane of a and b, and a Born tensor is that of the atom at its site's listed position, with a row for each direction of the field. An element's sites are numbered in the structure's order.", "The structure's stability wasn't tested in HSE06.", "The remaining notes are on the crystal's structure and ground state.", "In our tests on oxides, the gap in r²SCAN with a U missed measured ones by 0.5 eV on average, and was about as often too wide as too narrow.", "r²SCAN+U can choose the wrong magnetic order, or give one to a crystal that really has none."], "caution": "The crystal's structure or ground state is in some doubt; see the notes after the results.", "values": {"electronic_permittivity": 2.78, "refractive_index": 1.67, "principal_refractive_indices": [1.656, 1.659, 1.685], "birefringence": 0.029, "reflectance_below_the_gap": 0.063, "electronic_polarisability_Å3_per_formula_unit": 25.4, "electronic_permittivity_tensor": [[2.82, -0.02, 0.03], [-0.02, 2.75, -0.01], [0.03, -0.01, 2.77]], "born_charges_e": [{"site": "Ba", "mean": 2.71, "tensor": [[2.75, 0.08, 0.42], [0.02, 3.0, -0.04], [0.45, 0.07, 2.39]]}, {"site": "V", "mean": 3.76, "tensor": [[4.0, -0.43, -0.3], [-0.2, 3.41, -0.03], [0.31, -0.04, 3.86]]}, {"site": "P1", "mean": 3.8, "tensor": [[4.54, 0.45, -0.01], [0.24, 3.43, -0.17], [-0.42, 0.44, 3.44]]}, {"site": "P2", "mean": 3.85, "tensor": [[3.06, 0.04, 0.28], [-0.11, 4.16, 0.41], [-0.51, -0.63, 4.31]]}, {"site": "O1", "mean": -1.88, "tensor": [[-3.2, -0.73, -0.29], [-0.55, -1.35, -0.09], [-0.31, -0.14, -1.09]]}, {"site": "O2", "mean": -1.78, "tensor": [[-1.44, 0.24, 0.08], [0.21, -1.34, -0.38], [0.13, -0.62, -2.56]]}, {"site": "O3", "mean": -1.74, "tensor": [[-1.86, -0.87, 0.4], [-0.86, -1.87, 0.53], [0.59, 0.67, -1.49]]}, {"site": "O4", "mean": -1.77, "tensor": [[-1.52, 0.53, -0.48], [0.46, -2.31, 0.18], [-0.44, 0.25, -1.47]]}, {"site": "O5", "mean": -1.85, "tensor": [[-2.95, 0.44, 0.23], [0.39, -1.49, 0.15], [0.41, 0.03, -1.12]]}, {"site": "O6", "mean": -1.88, "tensor": [[-1.13, 0.2, -0.1], [0.35, -3.05, -0.68], [-0.06, -0.37, -1.47]]}, {"site": "O7", "mean": -1.86, "tensor": [[-0.87, 0.08, -0.02], [0.07, -1.1, 0.1], [0.06, 0.37, -3.61]]}]}, "structure": {"cell": {"a": 6.158, "b": 6.31, "c": 7.912, "alpha": 96.44, "beta": 101.26, "gamma": 105.72}, "sites": [["Ba", "1a", 0, 0, 0], ["V", "2i", 0.3789, 0.6946, 0.2296], ["P", "2i", 0.1854, 0.47, 0.8096], ["P", "2i", 0.4792, 0.2468, 0.3341], ["O", "2i", 0.0628, 0.6764, 0.2612], ["O", "2i", 0.2176, 0.6462, 0.9674], ["O", "2i", 0.261, 0.601, 0.6589], ["O", "2i", 0.3108, 0.3609, 0.2429], ["O", "2i", 0.3355, 0.3144, 0.8463], ["O", "2i", 0.4327, 0.0233, 0.2175], ["O", "2i", 0.472, 0.2314, 0.521]], "relaxed_in": "r²SCAN+U (U = 1 eV on V)", "starting_structure": "a calculated one from the Materials Project"}, "ground_state": {"method": "r²SCAN+U", "program": "dft", "energy_above_hull_meV_per_atom": 0, "magnetic_order": "ferromagnetic", "kind_of_order_is_decided_in_this_method": false}, "notes_on_the_results": {"notes": ["The remaining notes are on the crystal's structure and ground state.", "The magnetic order is undecided, since the lowest states are too close to rank with confidence.", "The gap depends on the order: in r²SCAN+U and on the same k-points, another state, with opposed spins and no net moment, has a gap that is 0.18 eV wider."]}, "run_times": {"this_property": ["HSE06 single point (21 atoms, 18 k-points, spin-polarised): 4.7 min on 16 vCPUs (AMD EPYC).", "HSE06 DFPT permittivity and Born charges with their ground state (21 atoms, 18 k-points, spin-polarised): 16 min on 32 vCPUs (AMD EPYC).", "Together these used 9.5 vCPU-hours."]}}